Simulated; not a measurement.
{"material": "A free film of anatase (I4₁/amd) TiO2 with (101) faces, 6 layers of cations thick, in a 2×1 cell, at its crystal's own lattice, bare, doped with 1 × (1 Mg for Ti and 1 O vacancy) in the cell", "series": ["A free film of anatase (I4₁/amd) TiO2 with (101) faces, 6 layers of cations thick, in a 2×1 cell, at its crystal's own lattice, bare, doped with 1 × (a dopant's neutral group) in the cell. What changes is the dopant.", "A free film of TiO2, 6 layers of cations thick, with 4 in each, at its crystal's own lattice, doped with 1 × (1 Mg for Ti and 1 O vacancy) in the cell. What changes is the phase and its face."], "method": "Plane-wave PAW DFT in VASP 6.6.1, with static nuclei and a 600 eV cutoff, on a neutral periodic film of Ti23MgO47 with 14 Å of vacuum and a dipole correction. It was cut from the crystal's r²SCAN+rVV10 structure (indexed on a cell of 3.775, 3.775 and 9.530 Å at 90.0°, 90.0° and 90.0°), with a face of 7.549 × 5.462 Å at 69.8°. Energies are on a 1×3 k-mesh that is shifted off Γ. Levels are on a 2×2 one with Γ, which can miss a band's edge, and so are HSE06's energies, as differences from r²SCAN+rVV10's. One-shot HSE06 is HSE06's energy and levels on r²SCAN+rVV10's orbitals, without self-consistency. There is no vibrational energy, substrate or electrode. The cell has 24 cation sites, 4 in each layer, so the dopants aren't dilute. At each depth the learned potential PET-MAD, with an electrostatic term of ours, searched their sites and surroundings, from the undoped film's r²SCAN+rVV10 structure. The dopants stay in the named layers of cations, or for an anion beside them, and anything that only balances their charge may lie about a layer further. The middle is only 2 layers under a face's, so it isn't the bulk. It is both central layers, which dopants may share, so the sign of the vacuum's step there can depend on which the search took. r²SCAN+rVV10 relaxed the lowest few, with every atom free and steps from PET-MAD, and the other functionals' values are single points on the lowest that keeps the phase, or failing that the lowest. For the solution energy the undoped film takes up 1 cation of rock-salt MgO and gives off 1 cation of rutile TiO2. By our own mark, a doped film keeps its phase if the bonds of the half of its cations that lie furthest from the dopants are, as vectors, within 0.16 Å of the undoped film's on average.", "known_errors": ["r²SCAN+rVV10's segregation energies, against 4 estimated from annealed surfaces (Y in ZrO2 and Al2O3, Ca in MgO and Mg in Al2O3): 143% off on average (our mark is 50%), and 3 are too large in size; 4 of 4 have the right sign. This missed our marks. Their trends across dopants, and the solution energies, are unchecked.", "The crystals' ionisation energies in HSE06, one-shot or self-consistent, against 9 from photoemission on oxides and GaN: 7% off on average (our mark is 10%), and 3 are too large in size; the changes between them are 71% off (mark 50%), and 24 of 27 go the right way. This missed our marks.", "A search with twice the effort, from another seed, found a lower form, by over 0.05 eV a cell, in 3 of 35 of the dopants' depths that keep their phase. The largest gain was 1.05 eV a cell, or 70% of their mean solution energy.", "In PBEsol, Quantum ESPRESSO's energies for each area differ from VASP's by 1.1% on average, in 82 of our bare films.", "On average over the 83 of our bare TiO2 films that had both, one-shot HSE06 differs from self-consistent HSE06 by 1.2% in the energy for each area, -0.04 eV (-0.4%) in the ionisation energy and +0.40 eV (+10.1%) in the gap.", "All these functionals put the anatase, brookite and α-PbO₂-type crystals under rutile, but calorimetry has the first two 27 and 7 meV per cation over it (Ranade et al., 2002), so comparisons of TiO2's phases are biased against rutile.", "A dopant's own empty level may be further off. One-shot gaps are wider than self-consistent ones by 10% in TiO2, 32% in CeO2, and within 5% of them in our other compounds that had both.", "A doped film often has several nearly tied forms, and which is lowest can change the vacuum's step by 1 eV, or as much as its whole size."], "thickness_at_the_crystal's_density_nm": 2.11, "segregation_energy_eV_per_Mg": {"about": "The film's energy with the dopants there, over that with them in its middle.", "in the top layer": {"r²SCAN+rVV10": -0.872, "r²SCAN": -0.728, "PBEsol": -0.668, "LDA": -0.889, "one-shot HSE06": -0.595, "methods_agree_on_the_sign": "yes"}, "in the second layer": {"r²SCAN+rVV10": -0.102, "r²SCAN": -0.091, "PBEsol": -0.089, "LDA": -0.064, "one-shot HSE06": -0.03, "methods_agree_on_the_sign": "too close to tell"}}, "about_the_edges": "Against the vacuum beside each face. The film's own edges are its last filled and first empty levels, wherever in the film they lie.", "the_undoped_film's_own_edges_eV": {"r²SCAN+rVV10": {"top": {"ionisation_energy": 7.69, "electron_affinity": 5.09}, "bottom": {"ionisation_energy": 7.7, "electron_affinity": 5.1}, "gap": 2.6}, "one-shot HSE06": {"top": {"ionisation_energy": 8.38, "electron_affinity": 4.27}, "bottom": {"ionisation_energy": 8.39, "electron_affinity": 4.28}, "gap": 4.11}}, "about_the_sites": "Coordinations are Hoppe's effective ones, with their weighted bond lengths, and charges are Bader's. A vacancy's place is the undoped film's O site that is left over when the others are paired with the doped film's anions. Those often move so that two or more sites share the vacancy, and another of them, a few Å away, could then as well have been given.", "with_the_dopants": {"in the top layer": {"search": "PET-MAD relaxed 576 starts, of which 0 left the phase, and r²SCAN+rVV10 relaxed 1. Of PET-MAD's starts, 4 came from the forms that like dopants or hosts take.", "r²SCAN+rVV10_change_in_the_bonds_far_from_them_A": 0.01, "that_change_in_each_layer_from_the_top_A": [0.37, 0.11, 0.05, 0.02, 0.01, 0.01], "solution_energy_eV_per_Mg": {"r²SCAN+rVV10": 0.735, "r²SCAN": 0.729, "PBEsol": 0.745, "LDA": 0.736, "one-shot HSE06": 0.72, "methods_agree_on_the_sign": "yes"}, "change_from_the_undoped_film_in_the_top's_vacuum_over_the_bottom's_eV": {"r²SCAN+rVV10": -0.51, "r²SCAN": -0.52, "PBEsol": -0.51, "LDA": -0.51}, "the_film's_own_edges_eV": {"r²SCAN+rVV10": {"top": {"ionisation_energy": 7.15, "electron_affinity": 4.53}, "bottom": {"ionisation_energy": 7.66, "electron_affinity": 5.05}, "gap": 2.61}, "one-shot HSE06": {"top": {"ionisation_energy": 7.85, "electron_affinity": 3.72}, "bottom": {"ionisation_energy": 8.37, "electron_affinity": 4.24}, "gap": 4.13}}, "r²SCAN+rVV10_sites": [{"what": "Mg", "depth_under_the_top_layer_A": -0.27, "coordination": 4.0, "bond_A": 1.967, "bader_charge_e": 1.68}, {"what": "O vacancy", "depth_under_the_top_layer_A": -1.19, "distances_to_those_before_A": [2.0]}]}, "in the second layer": {"search": "PET-MAD relaxed 578 starts, of which 0 left the phase, and r²SCAN+rVV10 relaxed 3. Of PET-MAD's starts, 6 came from the forms that like dopants or hosts take. The others ended +0.08 and +0.10 eV from this one.", "r²SCAN+rVV10_change_in_the_bonds_far_from_them_A": 0.03, "that_change_in_each_layer_from_the_top_A": [0.29, 0.35, 0.09, 0.04, 0.02, 0.01], "solution_energy_eV_per_Mg": {"r²SCAN+rVV10": 1.505, "r²SCAN": 1.366, "PBEsol": 1.324, "LDA": 1.562, "one-shot HSE06": 1.285, "methods_agree_on_the_sign": "yes"}, "change_from_the_undoped_film_in_the_top's_vacuum_over_the_bottom's_eV": {"r²SCAN+rVV10": -0.37, "r²SCAN": -0.37, "PBEsol": -0.33, "LDA": -0.33}, "the_film's_own_edges_eV": {"r²SCAN+rVV10": {"top": {"ionisation_energy": 7.26, "electron_affinity": 4.63}, "bottom": {"ionisation_energy": 7.64, "electron_affinity": 5.0}, "gap": 2.63}, "one-shot HSE06": {"top": {"ionisation_energy": 7.96, "electron_affinity": 3.81}, "bottom": {"ionisation_energy": 8.34, "electron_affinity": 4.19}, "gap": 4.15}}, "r²SCAN+rVV10_sites": [{"what": "Mg", "depth_under_the_top_layer_A": 3.23, "coordination": 4.9, "bond_A": 1.998, "bader_charge_e": 1.69}, {"what": "O vacancy", "depth_under_the_top_layer_A": 2.42, "distances_to_those_before_A": [2.04]}]}, "in the middle": {"search": "PET-MAD relaxed 585 starts, of which 0 left the phase, and r²SCAN+rVV10 relaxed 3. Of PET-MAD's starts, 5 came from the forms that like dopants or hosts take. The others ended +0.02 and +0.10 eV from this one.", "r²SCAN+rVV10_change_in_the_bonds_far_from_them_A": 0.01, "that_change_in_each_layer_from_the_top_A": [0.01, 0.02, 0.07, 0.53, 0.07, 0.02], "solution_energy_eV_per_Mg": {"r²SCAN+rVV10": 1.607, "r²SCAN": 1.457, "PBEsol": 1.413, "LDA": 1.626, "one-shot HSE06": 1.316, "methods_agree_on_the_sign": "yes"}, "change_from_the_undoped_film_in_the_top's_vacuum_over_the_bottom's_eV": {"r²SCAN+rVV10": -0.06, "r²SCAN": -0.06, "PBEsol": -0.03, "LDA": -0.03}, "the_film's_own_edges_eV": {"r²SCAN+rVV10": {"top": {"ionisation_energy": 7.71, "electron_affinity": 4.93}, "bottom": {"ionisation_energy": 7.78, "electron_affinity": 4.99}, "gap": 2.79}, "one-shot HSE06": {"top": {"ionisation_energy": 8.41, "electron_affinity": 4.1}, "bottom": {"ionisation_energy": 8.48, "electron_affinity": 4.17}, "gap": 4.31}}, "r²SCAN+rVV10_sites": [{"what": "Mg", "depth_under_the_top_layer_A": 10.97, "coordination": 5.0, "bond_A": 2.021, "bader_charge_e": 1.7}, {"what": "O vacancy", "depth_under_the_top_layer_A": 10.26, "distances_to_those_before_A": [3.79]}]}}, "r²SCAN+rVV10_structure_with_the_dopants_in_the_top_layer": {"cell_A": [[7.549, 0.0, 0.0], [1.887, 5.125, 0.0], [0.0, 0.0, 33.9]], "fractional_positions": {"O": "0.1876 0.2728 0.7935; 0.0465 0.8569 0.7744; 0.5326 0.8694 0.7718; 0.3650 0.5714 0.7514; 0.8625 0.5562 0.7505; 0.7009 0.1987 0.7237; 0.2168 0.1523 0.7222; 0.1041 0.6029 0.6901; 0.5974 0.6277 0.6877; 0.9586 0.1801 0.6633; 0.4562 0.1861 0.6615; 0.7796 0.8966 0.6462; 0.2798 0.8923 0.6448; 0.1349 0.4634 0.6198; 0.6384 0.4668 0.6197; 0.0300 0.8866 0.5856; 0.5335 0.8897 0.5845; 0.3889 0.4568 0.5593; 0.8898 0.4561 0.5591; 0.2116 0.1682 0.5423; 0.7108 0.1702 0.5419; 0.0694 0.7382 0.5161; 0.5681 0.7387 0.5158; 0.9632 0.1623 0.4820; 0.4624 0.1635 0.4816; 0.8206 0.7325 0.4557; 0.3200 0.7329 0.4554; 0.1426 0.4440 0.4388; 0.6424 0.4442 0.4388; 0.9993 0.0163 0.4124; 0.4995 0.0165 0.4123; 0.8928 0.4428 0.3788; 0.3927 0.4432 0.3787; 0.7495 0.0162 0.3520; 0.2493 0.0163 0.3520; 0.0723 0.7251 0.3357; 0.5722 0.7251 0.3357; 0.9275 0.3043 0.3085; 0.4273 0.3044 0.3085; 0.8180 0.7423 0.2764; 0.3177 0.7426 0.2763; 0.6765 0.3078 0.2479; 0.1764 0.3079 0.2479; 0.4972 0.0249 0.2256; 0.9972 0.0249 0.2256; 0.8502 0.6126 0.2065; 0.3503 0.6126 0.2065", "Ti": "0.2641 0.9610 0.7669; 0.1286 0.5058 0.7529; 0.6175 0.5530 0.7392; 0.6916 0.2483 0.6671; 0.1869 0.2618 0.6669; 0.0519 0.8135 0.6439; 0.5429 0.8307 0.6390; 0.1198 0.5331 0.5633; 0.6225 0.5257 0.5631; 0.9815 0.0921 0.5391; 0.4779 0.0978 0.5372; 0.0518 0.8068 0.4592; 0.5527 0.8034 0.4591; 0.9121 0.3673 0.4357; 0.4106 0.3692 0.4349; 0.9812 0.0888 0.3548; 0.4816 0.0875 0.3547; 0.8424 0.6454 0.3333; 0.3419 0.6459 0.3331; 0.9077 0.3829 0.2483; 0.4078 0.3825 0.2483; 0.7723 0.9248 0.2319; 0.2722 0.9248 0.2318", "Mg": "0.7756 0.9307 0.7637"}}, "run_times": ["a crystal's r²SCAN+rVV10 relaxation in VASP, with steps from PET-MAD, 3 runs (2 to 6 atoms): 70 to 370 s each on 8 vCPUs (AMD EPYC, Intel Xeon).", "a search of the faces with the learned potential PET-MAD, 4 runs (36 to 72 atoms): 168 to 471 s each on 16 vCPUs (AMD EPYC, Intel Xeon).", "a film's r²SCAN+rVV10 relaxation in VASP, with steps from PET-MAD (36 atoms): 1,035 s on 16 vCPUs (AMD EPYC).", "a film's r²SCAN+rVV10 relaxation in VASP, with steps from PET-MAD, 8 runs (71 to 72 atoms): 873 to 1,977 s each on 32 vCPUs (AMD EPYC, Intel Xeon).", "a search of the dopants' sites with the learned potential PET-MAD, 12 runs (71 atoms): 183 to 313 s each on 32 vCPUs (AMD EPYC, Intel Xeon).", "a search of the dopants' sites with the learned potential PET-MAD, 4 runs (71 atoms): 25 to 97 s each on 8 vCPUs (AMD EPYC, Intel Xeon).", "a film's single points in VASP, in r²SCAN+rVV10, r²SCAN, PBEsol and the LDA, with Bader's charges by critic2, 4 runs (71 to 72 atoms): 1,301 to 3,150 s each on 32 vCPUs (AMD EPYC, Intel Xeon).", "a film's one-shot HSE06 single point in VASP, after one in r²SCAN+rVV10, 3 runs (71 atoms): 2,673 to 3,514 s each on 16 vCPUs (AMD EPYC, Intel Xeon).", "a film's one-shot HSE06 single point in VASP, after one in r²SCAN+rVV10 (72 atoms): 1,336 s on 32 vCPUs (AMD EPYC).", "a crystal's single points in VASP, in r²SCAN+rVV10, r²SCAN, PBEsol and the LDA, with Bader's charges by critic2, 3 runs (2 to 12 atoms): 78 to 192 s each on 8 vCPUs (AMD EPYC).", "a crystal's one-shot HSE06 single point in VASP, after one in r²SCAN+rVV10, 3 runs (2 to 12 atoms): 34 to 351 s each on 8 vCPUs (AMD EPYC, Intel Xeon)."]}